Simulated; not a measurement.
{"formula": "Mn3Ir", "space_group": "Pm-3m", "property": "dilute substitutional solute", "of": {"solute": "W"}, "method": {"name": "r²SCAN supercell, relaxed in a fixed cell and corrected for its strain", "program": "dft", "known_error": "In pure non-magnetic metals, plain r²SCAN missed 22 measured heats of solution by 0.13 eV on average and up to 0.5, 32 changes of volume by 0.6 Å³ and up to 3.8, with transition metals' the worst, and 18 bindings with a vacancy by 0.07 eV and up to 0.2, and all three heats at saturation were 0.3 to 0.7 eV too high; no compound was checked; no magnet was checked in this functional."}, "notes": ["Those differ slightly, which adds to the error of any difference between the runs, and can by itself fail a check.", "One atom of W took the place of one of Mn or Ir in a ferrimagnetic supercell of 64 atoms that repeats every 10.7 Å, and the atoms were relaxed in the fixed cell. Each of three unlike sites was calculated.", "No site between the atoms was calculated. Each relaxation kept its starting symmetry, so a lower form with less would have been missed. Zero-point motion and the entropy of vibrations are left out.", "The values leave out spin–orbit coupling.", "The remaining notes are on the crystal's structure and ground state.", "r²SCAN can give a metal moments that are too large, or that the real one lacks, and can choose the wrong order.", "r²SCAN's large moments on Mn made several metals' volumes over 5% too large in our tests."], "caution": "The crystal's structure or ground state is in some doubt; see the notes after the results.", "structure": {"cell": {"a": 3.817}, "sites": [["Mn", "3c", 0, 0.5, 0.5], ["Ir", "1a", 0, 0, 0]], "relaxed_in": "r²SCAN", "starting_structure": "a calculated one from the Alexandria database"}, "values": {"replaces": "Mn", "heat_of_solution_from_its_element_eV": 0.87, "chemical_potential_of_the_replaced_atom_for_that_heat_from_its_element_eV": -0.23, "heat_of_solution_at_saturation_eV": 0.87, "change_of_volume_Å3_per_solute_atom": 1.6}, "ground_state": {"method": "r²SCAN", "program": "dft", "energy_above_hull_meV_per_atom": 0, "magnetic_order": "ferrimagnetic"}, "notes_on_the_results": {"notes": ["Its heat of solution on Mn is 0.87 eV, counted from bcc W (space group Im-3m). That is for the growth of the host that favours the solute most, with a chemical potential, counted from the element at 0 K, of −0.23 eV for Mn, in equilibrium with solid Mn₂Ir from Alexandria. It would be 0.93 eV on Mn and 1.25 eV on Ir, in the growth that favours each. None of the compounds of W that were calculated would form first in that growth, so the heat at saturation is the same. The higher that is, the less dissolves.", "Relaxing moves the nearest atoms: 8 Mn by 0.02 Å outwards on average; 4 Ir by under 0.01 Å on average. By the cell's stress and the host's bulk modulus, each atom of W would swell the crystal by 1.6 Å³, or 11% of a mean atom's volume. The W has next to no moment. It changes the crystal's net moment by −3.22 μB.", "The remaining notes are on the crystal's structure and ground state.", "A non-collinear magnetic order, of which none was calculated, is likely to be lower.", "In its magnetic order, a distortion strains the crystal by up to 2.2%, which is averaged out in the structure that is given."]}, "run_times": {"this_property": ["Choice of a supercell: 3 s on 16 vCPUs (AMD EPYC).", "r²SCAN single point, 3 runs (4 atoms, 3,072 k-points, spin-polarised): 15 to 20 s each on 4 vCPUs (AMD EPYC), summing to 51 s.", "r²SCAN single point, 7 runs (64 atoms, spin-polarised): from 32 s (16 k-points) to 3.1 min (192 k-points) on 16 vCPUs, summing to 11 min.", "r²SCAN relaxation in a fixed cell, 6 runs (64 atoms, 16 k-points, spin-polarised): from 41 s (3 steps) to 77 s (5 steps) on 16 vCPUs, summing to 6.2 min.", "r²SCAN single point, 2 runs (64 atoms, 16 k-points, spin-polarised): 2.2 to 3.8 min each on 16 vCPUs (AMD EPYC).", "Together these used 6.3 vCPU-hours.", "Its runs, timed or not, include those on the perfect crystal, but not any shared ones behind its elements' energies and its competing phases."]}}